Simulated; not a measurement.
{"formula": "CsLi2TeCl", "space_group": "I4mm", "property": "refractive index and optical absorption", "method": {"name": "r²SCAN+rVV10 by independent particles, moved to HSE06's gap, without excitons, local fields, phonons or spin–orbit coupling", "program": "dft", "known_error": "In our tests on 54 crystals with direct gaps over 1.2 eV, it missed the refractive index measured below the gap by 3% on average, while Abbe numbers were about a quarter too high, and absorption near the edge was often only half the measured."}, "notes": ["If p, d or f levels of Te form a band edge, spin–orbit coupling mixes them, which can shrink the spread between polarisations.", "The onsets share the error of HSE06's gap. In our tests on 150 semiconductors to which it gave 1 to 4 eV, HSE06 missed the measured gap by 0.3 eV on average, and was up to about 1 eV too narrow in ionic ones.", "The remaining notes are on the crystal's structure and ground state.", "The gap in r²SCAN+rVV10 is typically 20 to 30% too narrow, by our tests.", "With spin–orbit coupling a gap in r²SCAN+rVV10 is usually too narrow, so it needn't be nearer the real one than the gap without."], "caution": "Some of these results are doubtful; see the notes after them.", "values": {"refractive_index_at_long_wavelengths": 1.93, "electronic_permittivity": 3.74, "refractive_index_at_589_nm": 2.01, "refractive_index_at_589_nm_by_polarisation": {"across c": 2.0, "along c": 2.02}, "birefringence_at_long_wavelengths": 0.011, "birefringence_at_589_nm": 0.016, "abbe_number": 18, "onset_of_direct_absorption_at_1_per_μm_eV": 3.67, "onset_above_band_gap_eV": 0.2, "onset_of_direct_absorption_at_10_per_μm_eV": 4.31, "direct_absorption_at_589_nm_per_μm": 0, "efficiency_of_an_ideal_solar_cell_0.5_μm_thick_by_direct_absorption_percent": 0.7}, "structure": {"cell": {"a": 4.517, "c": 13.958}, "sites": [["Cs", "2a", 0, 0, 0], ["Li", "4b", 0, 0.5, 0.2549], ["Te", "2a", 0, 0, 0.6533], ["Cl", "2a", 0, 0, 0.3465]], "relaxed_in": "r²SCAN+rVV10", "starting_structure": "a calculated one from the Alexandria database"}, "ground_state": {"method": "r²SCAN+rVV10", "program": "dft", "energy_above_hull_meV_per_atom": 50, "magnetic_order": "none"}, "notes_on_the_results": {"notes": ["Every transition is moved up by 0.38 eV, which makes the least direct gap 3.59 eV, as in HSE06. The band gap in HSE06 is 3.47 eV, and without phonons nothing is absorbed between the two.", "The transition across r²SCAN+rVV10's least direct gap, at Γ, is allowed: its Kane energy 2|p|²/m is 1.59 eV, as a mean over polarisations (2.4 across c and 0.00 along c). That is summed over the 2 transitions within about 0.03 eV of the lowest.", "Some polarisation reaches 1 per μm at 3.63 eV, and at 3.96 eV all of them do, a spread of 0.32 eV. By axis, it is first reached at 3.63 eV across c and 3.96 eV along c.", "Up to 11 eV, the mean ε₂, smoothed by 0.1 eV, has peaks of 6.0 at 6.1 eV and 2.4 at 10.1 eV.", "Spin–orbit coupling, which is left out, narrows the least direct gap by 0.25 eV, and may move the onsets by as much."]}, "run_times": {"this_property": ["HSE06 single point with band energies (5 atoms, 32 k-points, bands at 2 k-points): 9 s on 16 vCPUs (Intel Xeon).", "r²SCAN+rVV10 single point with independent-particle optics (5 atoms, 147 k-points, 45 bands, k·p interpolation between the k-points): 19 s on 4 vCPUs (Intel Xeon).", "r²SCAN+rVV10 single point with independent-particle optics (5 atoms, 147 k-points, 1 k-point for the optics, 12 empty bands): 17 s on 4 vCPUs (Intel Xeon).", "Together these used 4.8 vCPU-minutes."]}}